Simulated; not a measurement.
{"formula": "Ca8MgRh2", "space_group": "C2/m", "property": "electric field gradients and quadrupole couplings", "method": {"name": "r²SCAN", "program": "dft", "known_error": "In our tests on 74 crystals, 83 quadrupole couplings of various elements lay typically 10% from the measured ones, and within 25% four times in five, though small ones can be far off."}, "notes": ["The gradients are for atoms at rest. Vzz is the tensor's principal value of largest size. A coupling is the size of eQVzz/h, for the isotope's tabulated quadrupole moment Q (Stone, IAEA, INDC(NDS)-0833, 2021). A site's number counts its element's sites in the structure's order."], "caution": "Some of these results are doubtful; see the notes after them.", "values": {"sites": {"Ca1": {"Vzz_1e21_V_per_m2": -3.66, "asymmetry": 0.36, "isotope": "43Ca", "quadrupole_coupling_size_MHz": 3.62, "highest_NQR_line_MHz": 0.764}, "Ca2": {"Vzz_1e21_V_per_m2": 2.49, "asymmetry": 0.46, "isotope": "43Ca", "quadrupole_coupling_size_MHz": 2.45, "highest_NQR_line_MHz": 0.514}, "Ca3": {"Vzz_1e21_V_per_m2": -1.76, "asymmetry": 0.97, "isotope": "43Ca", "quadrupole_coupling_size_MHz": 1.74, "highest_NQR_line_MHz": 0.335}, "Mg": {"Vzz_1e21_V_per_m2": -0.69, "asymmetry": 0.1, "Vzz_axis": "at 90° to its shortest bond (to Ca)", "isotope": "25Mg", "quadrupole_coupling_size_MHz": 3.34, "highest_NQR_line_MHz": 0.999}, "Rh": {"Vzz_1e21_V_per_m2": -2.2, "asymmetry": 0.07}}}, "structure": {"cell": {"a": 9.126, "b": 13.517, "c": 5.765, "beta": 102.1}, "sites": [["Ca", "4g", 0, 0.2542, 0], ["Ca", "4i", 0.3903, 0, 0.2172], ["Ca", "8j", 0.1958, 0.1371, 0.579], ["Mg", "2a", 0, 0, 0], ["Rh", "4h", 0, 0.3164, 0.5]], "relaxed_in": "r²SCAN", "starting_structure": "a calculated one from the Alexandria database"}, "ground_state": {"method": "r²SCAN", "program": "dft", "energy_above_hull_meV_per_atom": 48, "magnetic_order": "none"}, "notes_on_the_results": {"notes": ["At Ca1, Ca2, Ca3 and Rh, a coarser mesh of k-points may change the gradient by up to a quarter, or by 0.04 × 10²¹ V/m² where it is small.", "Where the asymmetry is near 1, Vzz's sign and axis say little."]}, "run_times": {"this_property": ["r²SCAN single point with electric field gradients, 2 runs (11 atoms): 12 s (288 k-points) and 24 s (588 k-points) on 16 vCPUs (AMD EPYC)."]}}